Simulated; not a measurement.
{"formula": "C3H10ClNO3", "space_group": "P2_12_12_1", "property": "spin–orbit splittings at the band edges", "method": {"name": "r²SCAN with spin–orbit coupling", "program": "dft", "known_error": "In our tests on 11 semiconductors with no atom heavier than tellurium, r²SCAN's split-off energies were typically 5% under the measured ones (in Carrier and Wei, arXiv:cond-mat/0403409), while its gaps are usually too narrow, and its spin splittings have had only one test against measurement (Sakano et al., arXiv:1205.3005)."}, "notes": ["The bands, and so the gap, were made self-consistent with spin–orbit coupling, with no atom moved.", "Coordinates of k are in the reciprocal axes of the conventional cell.", "The remaining notes are on the crystal's structure and ground state.", "In a crystal of molecules, the gap in r²SCAN+rVV10 was typically 35 to 45% narrower than by G₀W₀ in our tests."], "values": {"r²SCAN_gap_without_the_coupling_eV": 5.66, "r²SCAN_gap_with_the_coupling_eV": 5.66, "valence_top_at": "near k = (0.46, 0, 0)", "conduction_bottom_at": "Γ", "valence_spin_splitting_meV": 8, "valence_spin_splitting_coefficient_α_eV_Å": 0.09, "conduction_spin_splitting_meV": 0, "conduction_spin_splitting_coefficient_α_eV_Å": "under 0.05"}, "structure": {"cell": {"a": 6.146, "b": 9.753, "c": 11.624}, "sites": [["C", "4a", 0.1263, 0.0215, 0.0157], ["C", "4a", 0.183, 0.0035, 0.4355], ["C", "4a", 0.1954, 0.1012, 0.1221], ["H", "4a", 0.0248, 0.4073, 0.1551], ["H", "4a", 0.0235, 0.3339, 0.5237], ["H", "4a", 0.0017, 0.0776, 0.9678], ["H", "4a", 0.028, 0.2139, 0.6952], ["H", "4a", 0.091, 0.3985, 0.3938], ["H", "4a", 0.0561, 0.1198, 0.178], ["H", "4a", 0.1518, 0.8253, 0.0874], ["H", "4a", 0.1684, 0.3494, 0.6987], ["H", "4a", 0.181, 0.9552, 0.6704], ["H", "4a", 0.2366, 0.8003, 0.5969], ["O", "4a", 0.1061, 0.8873, 0.393], ["O", "4a", 0.11, 0.1165, 0.4154], ["O", "4a", 0.1353, 0.2681, 0.6528], ["N", "4a", 0.0347, 0.8863, 0.048], ["Cl", "4a", 0.1987, 0.5616, 0.7486]], "relaxed_in": "r²SCAN+rVV10", "starting_structure": "a measured one from the Crystallography Open Database"}, "ground_state": {"method": "r²SCAN+rVV10", "program": "dft", "energy_above_hull_meV_per_atom": 99, "magnetic_order": "none"}, "notes_on_the_results": {"notes": ["Without the coupling, neither edge is a threefold level that lies clear of the other bands, so no split-off energy is given.", "Spins at the valence edge: the band's two branches lie 7.8 meV apart. The edge lies 0.043 Å⁻¹ from the zone-boundary point k = (0.5, 0, 0), where time reversal makes them meet, and 2.0 meV higher than the band there. Near that point they part by 2αk, with a linear coefficient α of 0.09 eV Å along [1 0 0] and next to nothing across it. The spins keep mostly to one axis, along [1 0 0]. Their component along it makes up 100% of their squared length, with each direction of k weighted by its splitting squared. Rashba's pattern makes up 0% of the spins' squared length, with the same weights.", "Spins at the conduction edge: the band's two branches lie within 1 meV of each other. Near Γ they have no splitting that is linear in k, or one with a coefficient under 0.05 eV Å."]}, "run_times": {"this_property": ["r²SCAN single point, 2 runs (72 atoms): 14 s (60 k-points) and 25 s (16 k-points) on 16 vCPUs.", "r²SCAN single point with band energies, 3 runs (72 atoms, 16 k-points): from 9 s (bands at 7 k-points) to 37 s (bands at 15 k-points) on 16 vCPUs, summing to 83 s.", "r²SCAN+SOC single point with band energies (72 atoms, 16 k-points, with a search for the band edges over many further k-points): 1.8 min on 16 vCPUs (AMD EPYC).", "Together these used 62 vCPU-minutes."]}}